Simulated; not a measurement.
{"formula": "RbI", "space_group": "Fm-3m", "property": "sound speeds, the Debye temperature, and rough estimates of the thermal conductivity", "method": {"name": "Christoffel's equation for sound, starting from the crystal as relaxed in r²SCAN", "program": "VASP 6.6.1", "run_in": "r²SCAN", "by_quantity": ["Debye temperature, longitudinal speed of sound, transverse speed of sound: r²SCAN, from the elastic constants"], "in_general": "The elastic constants, from strained cells in the ground state's own method, give the speeds and the Debye temperature. Cahill's model gives the conductivity of a glass, and Slack's formula a rough one for the crystal, with no scattering calculated and the anharmonicity guessed from Poisson's ratio. In our test on 51 measured crystals, with r²SCAN's elastic constants, Slack's was typically off by a factor of 2.6, either way. The ground state's own program gives the stresses. Our own scripts fit the elastic constants to them, and apply the published formulas."}, "values": {"longitudinal_sound_speed_of_a_polycrystal_in_km/s": 2.3, "shear_sound_speed_of_a_polycrystal_in_km/s": 1.26, "Debye_mean_of_the_sound_speeds_in_km/s": 1.33, "highest_sound_speed_in_any_direction_in_km/s": 2.81, "lowest_sound_speed_in_any_direction_in_km/s": 0.93, "acoustic_impedance_of_a_polycrystal_in_MRayl": 8.0, "Debye_temperature_from_the_elastic_constants_in_K": 107, "least_lattice_thermal_conductivity_at_300_K_by_Cahill's_model_in_W/(m_K)": 0.19, "lattice_thermal_conductivity_at_300_K_by_Slack's_formula_in_W/(m_K)": 1.1}, "structure": {"cell": {"a": 7.404}, "sites": [["Rb", "4a", 0, 0, 0], ["I", "4b", 0.5, 0.5, 0.5]], "relaxed_in": "r²SCAN", "starting_structure": "a measured one from the Crystallography Open Database"}, "notes_on_the_results": {"notes": ["Sound, from the elastic constants by VASP's r²SCAN: in a polycrystal 2.30 km/s lengthwise and 1.26 in shear, from a bulk modulus of 11.0 GPa, a shear modulus of 5.5 GPa and a density of 3.48 g/cm³. Its acoustic impedance is 8.0 MRayl.", "The three waves' speeds in km/s are 2.81, 0.93 and 0.93 along a. Over all directions they range from 0.93 to 2.81.", "Debye temperature: 107 K, from a mean speed of 1.33 km/s, which is over the single crystal's directions and weights the slowest waves most.", "Cahill's model gives 0.19 W/(m K) at 300 K for the conductivity that its lattice would have as a glass, which is roughly the least that it could have.", "Slack's formula gives 1.1 W/(m K) at 300 K, for 2 atoms in the primitive cell and a Grüneisen parameter of 1.68, which is only guessed from Poisson's ratio, 0.28. No scattering of phonons was calculated."]}, "run_times": {"this_calculation": ["The learned potential PET-OMat, finite-difference Hessian to precondition DFT's relaxation, 2 runs (2 atoms): 1 s each on 4 vCPUs (AMD EPYC).", "VASP, r²SCAN relaxation in a fixed cell for the elastic constants, 2 runs (2 atoms, 6×6×6 k-mesh, 1 step): 36 to 40 s each on 4 vCPUs (AMD EPYC).", "Together these used 5.2 vCPU-minutes."]}}